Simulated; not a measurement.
{"formula": "CeVO4F", "space_group": "C2/m", "property": "spin–orbit splittings at the band edges", "method": {"name": "r²SCAN with spin–orbit coupling", "program": "dft", "known_error": "In our tests on 11 semiconductors with no atom heavier than tellurium, r²SCAN's split-off energies were typically 5% under the measured ones (in Carrier and Wei, arXiv:cond-mat/0403409), while its gaps are usually too narrow, and its spin splittings have had only one test against measurement (Sakano et al., arXiv:1205.3005)."}, "notes": ["The bands, and so the gap, were made self-consistent with spin–orbit coupling, with no atom moved.", "The crystal has an inversion, which with time reversal keeps every level twofold, so no band's spins are split.", "Coordinates of k are in the reciprocal axes of the conventional cell.", "The remaining notes are on the crystal's structure and ground state.", "The gap in r²SCAN is typically 20 to 30% too narrow, by our tests."], "structure": {"cell": {"a": 9.414, "b": 7.16, "c": 6.767, "beta": 107.69}, "sites": [["Ce", "4i", 0.2157, 0, 0.1173], ["V", "4i", 0.3496, 0, 0.7178], ["O", "4i", 0.2558, 0, 0.4637], ["O", "4i", 0.4647, 0, 0.2415], ["O", "8j", 0.2005, 0.3157, 0.1515], ["F", "4i", 0.018, 0, 0.8266]], "relaxed_in": "r²SCAN", "starting_structure": "a calculated one from the Alexandria database"}, "values": {"r²SCAN_gap_without_the_coupling_eV": 1.68, "r²SCAN_gap_with_the_coupling_eV": 1.55, "valence_top_at": "Γ", "conduction_bottom_at": "zone-boundary point k = (1, 0, −0.5)", "valence_spin_splitting_meV": 0, "valence_spin_splitting_coefficient_α_eV_Å": 0, "conduction_spin_splitting_meV": 0, "conduction_spin_splitting_coefficient_α_eV_Å": 0}, "ground_state": {"method": "r²SCAN", "program": "dft", "energy_above_hull_meV_per_atom": 0, "magnetic_order": "none"}, "notes_on_the_results": {"notes": ["Without the coupling, neither edge is a threefold level that lies clear of the other bands, so no split-off energy is given."]}, "run_times": {"this_property": ["r²SCAN+SOC single point with band energies (14 atoms, 48 k-points, with a search for the band edges over many further k-points): 16 s on 16 vCPUs (Intel Xeon)."]}}